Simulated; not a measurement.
{"fragment": "Zn", "formula": "Zn", "covered_by": "Zn*, 16 in the cell, or 15.5 a nm²", "face": "Ir(111)", "about": "Part of a network of reactions for the thermal atomic layer deposition of Ir on itself. The slab was cut from the crystal at rev-vdW-DF2's lattice (a = 3.859 Å), and is 11.1 Å thick, with its lowest 67% of atoms held. In rev-vdW-DF2's tests of this slab with Cl, CO and an adatom, a finer k-mesh than the energies' moved an energy of adsorption by up to 0.02 eV (1.0%), a wider cell (where the site was the same) by 0.05 eV (2.3%), and more held layers by 0.06 eV (2.9%), where the percentages are of those energies' mean size.", "method": "Plane-wave PAW DFT in our DFT code. rev-vdW-DF2 made the structures and vibrations, from starts that learned potentials proposed, and r²SCAN+rVV10, optB88-vdW and RPBE are single points on those structures. optB88-vdW is close kin to rev-vdW-DF2, so their agreement shows little. RPBE has no dispersion, so it binds large fragments too weakly, to the slab and to each other. A star marks what is adsorbed. Energies are electronic, with no zero-point energy unless they say so. PET-MAD ran with D3 dispersion. The slab is Ir96, with its lowest 64 atoms held, in a cell of 1.03 nm² by 27.5 Å, with a dipole correction. Its k-mesh is 2×2 shifted for structures and 3×3 shifted for energies, which are extrapolated from a Gaussian smearing of 0.2 eV. Each energy had a search for lower electronic states. rev-vdW-DF2's also tested for a magnet, and the other methods have spin only where it found one. In a bond or a structure the slab's atoms are marked (s) and the layer's (l), and z is from the slab's highest atom under the layer alone. Atoms count as bonded within 1.22 times the sum of their covalent radii plus 0.1 Å, and hollows of different stacking aren't told apart. Wavenumbers are with the slab held still, so by the reduced mass the stretch of a bond to one of its atoms is too low, by up to about half where that atom is much the lighter. The layer is held still too, so the stretch of a heavy atom's bond to one of its light atoms can be several times too low. The layer serves as the surface. Its atoms stay near their places in the lowest arrangement found in which all touch the slab, and none of the slab's moves by over about 1.8 Å. Each energy is taken against that layer alone. Whatever the equation names is added to the whole layer. Whether such a layer would form, or last at a process's temperature, isn't tested here.", "the_layer_alone_in_rev-vdW-DF2": {"copies_by_their_bonds": {"Zn to 3 Ir": 16}, "contacts_of_bonding_length_between_copies": {"Zn–Zn": 48}}, "known_errors": ["Against 9 binding energies of H, O and small molecules on Ru, Rh and Ir, derived from measurements, the mean absolute error was 0.33 eV (29% of the mean size) in rev-vdW-DF2, 0.49 (43%) in r²SCAN+rVV10, 0.33 (29%) in optB88-vdW and 0.29 (25%) in RPBE. In rev-vdW-DF2, all of them were too strong. RPBE's error is mostly that of NH₃ and two alkanes, which it binds too weakly or not at all. In rev-vdW-DF2, 7 differences between them of over 0.2 eV (0.61 on average) were 25% off, and 100% had the right sign. So rev-vdW-DF2 missed our pass mark (0.2 eV and 25%, with differences under 50% off and 85% right in sign). Trends between faces are barely tested. No measured case had a halogen, a precursor or a large ligand, or was on Mo or a compound.", "That check is of clean faces. Among spectators only two values were checked, water's binding among O on Ru and CO's barrier to burning among O on Rh (with 0.44 of a layer, against the measured 0.5), and the mean absolute error was 0.18 eV (20% of the mean size) in rev-vdW-DF2, 0.33 (37%) in r²SCAN+rVV10, 0.18 (21%) in optB88-vdW and 0.27 (30%) in RPBE. These are too few for a pass.", "A lower arrangement may exist. A fragment that is no step's reactant has seldom had such a start.", "Of 161 random states and tops on covered faces, a search twice as long from another seed found one lower by over 0.1 eV for 29 (18%), by 1.12 eV at most, and only a higher one for 25. It found one for 1 of the 2 that had none.", "In 14 random cases with no spin in the narrower cells, VASP's r²SCAN+rVV10 gave the saddles' heights over their two ends within 0.008 eV of this program's on average (1.0% of their mean size), and 0.04 eV at worst."], "search": "The learned potential PET-MAD relaxed 32 starts. Another learned potential relaxed the lowest again, with more starts. DFT relaxed 4 of the proposed structures.", "reaction": "Zn(g) → Zn*", "its_energy_eV": {"covered": {"rev-vdW-DF2": -0.41, "r²SCAN+rVV10": -0.77, "optB88-vdW": -0.4, "RPBE": -0.01, "range": "0.76 eV, 191% of their mean size (0.37 eV without RPBE)", "signs": "too near zero to tell"}, "clean": {"rev-vdW-DF2": -1.74, "r²SCAN+rVV10": -2.25, "optB88-vdW": -1.68, "RPBE": -1.26}}, "rise_from_the_clean_face_eV": {"rev-vdW-DF2": 1.33, "r²SCAN+rVV10": 1.48, "optB88-vdW": 1.27, "RPBE": 1.25, "range": "0.23 eV, 17% of their mean size (0.21 eV without RPBE)", "signs": "agree"}, "in_rev-vdW-DF2": {"bonded": "Zn to 3 Zn", "bonded_on_the_clean_face": "Zn to 3 Ir", "bonds_to_the_slab_Å": {"Zn1–Zn(l)": [2.59, 2.61, 2.61]}, "bader_charge_e": 0.05, "work_function_eV": {"the_layer_alone": 4.69, "with_it": 4.42}, "wavenumbers_cm-1": "56 59 99", "structure_Å": "Zn1 0.00 0.00 4.16; Zn(l) 0.02 -1.68 2.17; Zn(l) -1.44 0.83 2.17; Zn(l) 1.47 0.82 2.17"}, "run_times": ["a search for a fragment's layers with the learned potential PET-MAD (118 atoms): 1,803 s on 16 vCPUs (AMD EPYC).", "anneals by molecular dynamics, and relaxations with a learned potential, and not DFT (112 atoms): 116 s on one shared H100.", "relaxations with a learned potential, and not DFT, 2 runs (112 to 113 atoms): 1 to 4 s each on one shared H100.", "rev-vdW-DF2 relaxation of a slab in our DFT code, 6 runs (112 to 113 atoms): 71 to 156 s each on 16 vCPUs (AMD EPYC).", "rev-vdW-DF2 single point on a slab in our DFT code, with a search for lower electronic states, 3 runs (112 to 113 atoms): 72 to 657 s each on 16 vCPUs (AMD EPYC).", "a search for a fragment's poses with the learned potential PET-MAD (113 atoms): 65 s on 16 vCPUs (AMD EPYC).", "r²SCAN+rVV10 single point on a slab in our DFT code, with a search for lower electronic states, 2 runs (112 to 113 atoms): 218 to 374 s each on 16 vCPUs (AMD EPYC).", "optB88-vdW single point on a slab in our DFT code, with a search for lower electronic states, 2 runs (112 to 113 atoms): 79 to 90 s each on 16 vCPUs (AMD EPYC).", "RPBE single point on a slab in our DFT code, with a search for lower electronic states, 2 runs (112 to 113 atoms): 53 to 219 s each on 16 vCPUs (AMD EPYC, Intel Xeon).", "rev-vdW-DF2 force constants of an adsorbate by finite differences in our DFT code (113 atoms): 185 s on 16 vCPUs (AMD EPYC)."]}